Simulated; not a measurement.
{"formula": "RbVF4·2H2O", "space_group": "C2/c", "property": "dielectric response", "method": {"name": "r²SCAN+U (U = 1 eV on V) finite displacements for the vibrations and the Born charges, by forces and Berry phases, and HSE06 perturbation theory for the electronic permittivity, at 0 K, in its magnetic order", "program": "dft", "known_error": "In our tests of this method on magnetic insulators in which HSE06 gave a value, most of them with a U, the electronic permittivity was typically 5% from the measured one (12 crystals, whose mean errors reached 10%), and the static one typically 7% (15, many measured at room temperature, whose mean errors reached 21%), but no tested crystal was molecular or hydrogen-bonded."}, "notes": ["Perturbation theory here doesn't take r²SCAN with spin, so the electronic permittivity is HSE06's, on the same structure.", "Harmonic stretches of bonds to H lie several per cent above the real ones.", "Any group that turns in the real crystal, and would add to the static permittivity, is held here in one orientation.", "The indices and the reflectance, at normal incidence, hold well below the gap and above the vibrations, and the polarisability is by Clausius and Mossotti's relation. A single permittivity is a mean over directions, and the single index and the reflectance follow from the mean electronic permittivity. The principal indices are listed lowest first, and the birefringence is their spread.", "Tensors have x along a and y in the plane of a and b, and a Born tensor is that of the atom at its site's listed position, with a row for each direction of the field. An element's sites are numbered in the structure's order.", "The listed frequencies are harmonic, at Γ and transverse, with each degenerate set given once. Stability away from Γ wasn't calculated.", "The remaining notes are on the crystal's structure and ground state.", "In our tests on five chlorides and bromides, the gap in r²SCAN with a U was up to 1.5 eV too narrow. We have tested no fluoride, whose gap may be several eV too narrow.", "r²SCAN+U can choose the wrong magnetic order, or give one to a crystal that really has none."], "caution": "The crystal's structure or ground state is in some doubt; see the notes after the results.", "values": {"static_permittivity": 5.54, "electronic_permittivity": 2.11, "ionic_permittivity": 3.43, "refractive_index": 1.45, "principal_refractive_indices": [1.442, 1.442, 1.475], "birefringence": 0.033, "reflectance_below_the_gap": 0.034, "electronic_polarisability_Å3_per_formula_unit": 9.09, "static_permittivity_tensor": [[6.06, 0, -0.3], [0, 4.98, 0], [-0.3, 0, 5.57]], "electronic_permittivity_tensor": [[2.17, 0, 0.02], [0, 2.08, 0], [0.02, 0, 2.08]], "born_charges_e": [{"site": "Rb", "mean": 1.23, "tensor": [[1.23, 0, 0.07], [0, 1.32, 0], [0.07, 0, 1.15]]}, {"site": "V", "mean": 3.1, "tensor": [[3.34, -0.15, 0.01], [-0.09, 3.23, 0.14], [0.16, 0.4, 2.72]]}, {"site": "O", "mean": -1.14, "tensor": [[-1.17, -0.23, -0.11], [-0.24, -0.89, 0.22], [0.01, 0.14, -1.36]]}, {"site": "H1", "mean": 0.65, "tensor": [[0.78, 0.34, 0.49], [0.2, 0.49, 0.24], [0.43, 0.33, 0.67]]}, {"site": "H2", "mean": 0.68, "tensor": [[1.04, 0.27, -0.4], [0.42, 0.49, -0.24], [-0.5, -0.2, 0.52]]}, {"site": "F1", "mean": -1.16, "tensor": [[-1.78, -0.09, -0.25], [-0.09, -0.84, 0.05], [-0.31, 0.04, -0.88]]}, {"site": "F2", "mean": -1.19, "tensor": [[-1.16, -0.42, 0.24], [-0.41, -1.52, 0.38], [0.25, 0.42, -0.9]]}], "infrared_active_frequencies_cm-1": [55, 77, 97, 99, 125, 139, 169, 175, 189, 193, 226, 239, 241, 255, 275, 314, 325, 326, 468, 479, 489, 498, 514, 532, 711, 763, 836, 853, 931, 937, 1664, 1680, 3234, 3236, 3259, 3269], "permittivity_that_each_adds": [0.68, 0.29, 0.42, 0.14, 0.0, 0.1, 0.01, 0.03, 0.0, 0.01, 0.22, 0.11, 0.05, 0.01, 0.02, 0.21, 0.26, 0.06, 0.08, 0.19, 0.24, 0.0, 0.02, 0.02, 0.05, 0.02, 0.07, 0.02, 0.0, 0.0, 0.01, 0.0, 0.04, 0.01, 0.03, 0.01], "other_optical_frequencies_cm-1": [35, 64, 69, 89, 104, 115, 121, 136, 190, 212, 225, 274, 283, 299, 317, 408, 418, 422, 429, 526, 527, 716, 756, 861, 885, 905, 905, 1670, 1684, 3231, 3245, 3259, 3322], "highest_polar_longitudinal_frequency_cm-1": 3350}, "structure": {"cell": {"a": 11.961, "b": 6.289, "c": 9.123, "beta": 124.83}, "sites": [["Rb", "4e", 0, 0.2208, 0.25], ["V", "4c", 0.25, 0.25, 0], ["O", "8f", 0.1291, 0.3667, 0.7402], ["H", "8f", 0.0483, 0.2819, 0.6523], ["H", "8f", 0.177, 0.4063, 0.6846], ["F", "8f", 0.0905, 0.1613, 0.9846], ["F", "8f", 0.2388, 0.4733, 0.5787]], "relaxed_in": "r²SCAN+U (U = 1 eV on V)", "starting_structure": "a measured one from the Crystallography Open Database"}, "ground_state": {"method": "r²SCAN+U", "program": "dft", "energy_above_hull_meV_per_atom": 0, "magnetic_order": "ferromagnetic", "kind_of_order_is_decided_in_this_method": false}, "notes_on_the_results": {"notes": ["Of the 3.43 that the ions add to the mean permittivity, 0.68 comes from the vibration at 55 cm⁻¹ (kinetic energy 57% Rb, 20% F and 14% V), 0.42 from that at 97 cm⁻¹ (53% Rb, 27% F and 13% V) and 0.29 from that at 77 cm⁻¹ (41% F, 28% Rb and 22% V). The polar vibrations' mean frequency, weighted by what each adds and taken over inverse squares, is 98 cm⁻¹.", "The lowest optical vibration's kinetic energy is 62% Rb and 31% F, and the highest one's 96% H.", "The structure's symmetry forbids piezoelectricity.", "For comparison, the crystal was relaxed again and calculated wholly in PBEsol, with a U of 2.4 eV on V. Its volume there is 0.1% larger. Its gap on the k-mesh is then 1.94 eV. That gives a mean electronic permittivity of 2.28 and a static one of 6.29, with the lowest vibration at 29 cm⁻¹. That relaxation, and any run in PBEsol with phonons or Berry phases, count in this record's times, but not in its values.", "The remaining notes are on the crystal's structure and ground state.", "The magnetic order is undecided, since the lowest states are too close to rank with confidence."]}, "run_times": {"this_property": ["r²SCAN+U finite-difference Γ-point phonons with their ground state (24 atoms, 60 k-points, spin-polarised): 10 min on 16 vCPUs (AMD EPYC).", "r²SCAN+U single point with Berry-phase polarisation, 37 runs (24 atoms, 5×5×5 k-mesh, spin-polarised): 13 to 49 s each on 16 vCPUs (AMD EPYC), summing to 22 min.", "HSE06 single point (24 atoms, 18 k-points, spin-polarised): 2.1 min on 16 vCPUs (AMD EPYC).", "HSE06 DFPT permittivity and Born charges with their ground state (24 atoms, 18 k-points, further k-points of its own for the field's response, spin-polarised): 2.4 min on 32 vCPUs (AMD EPYC).", "PBEsol+U single point, 4 runs (24 atoms, spin-polarised): from 9 s (18 k-points, light settings) to 16 s (36 k-points) on 4 vCPUs (AMD EPYC), summing to 52 s.", "PBEsol+U search for the lowest filling of the orbitals, 2 runs (24 atoms, 12 k-points, spin-polarised, light settings): 12 to 90 s each on 4 vCPUs (AMD EPYC).", "PBEsol+U relaxation, 3 runs (24 atoms, spin-polarised): from 12 s (36 k-points, 5 steps) to 19 s (144 k-points, 2 steps) on 16 vCPUs (AMD EPYC), summing to 47 s.", "PBEsol+U single point with band energies, 2 runs (24 atoms, 144 k-points, spin-polarised): 23 s (bands at 87 k-points) and 23 s (bands at 29 k-points) on 16 vCPUs (AMD EPYC).", "PBEsol+U DFPT Γ-point phonons, permittivity and Born charges with their ground state (24 atoms, 60 k-points, further k-points of its own for the field's response, spin-polarised): 3.7 min on 16 vCPUs (AMD EPYC).", "Together these used 12 vCPU-hours."]}}